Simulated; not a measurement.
{"formula": "ScPdGe", "space_group": "P-62m", "property": "phonon-limited electrical resistivity", "method": {"name": "Harmonic phonons and their coupling to the electrons by linear response in r²SCAN, without spin–orbit coupling, and then the Boltzmann equation, whose result our own script scales to the converged plasma energy", "program": "dft", "known_error": "In our tests it gave 0.35 to 1.6 times the measured resistivities of 37 compounds, and typically 0.85 times."}, "notes": ["The mesh of phonons stands for a supercell 12 Å wide. The electrons' smearing of 0.4 eV, with which the phonons were calculated, can hide a weak charge-density wave. For the sums over the Fermi surface, the phonons and their coupling were interpolated onto a much denser mesh.", "The resistivity that is given without an axis is the inverse of the conductivity's mean over directions, the mean free path is a mean too, and the plasma energy a root mean square.", "In our tests on 20 superconductors, λ in r²SCAN was typically 1.5 times the value inferred from experiment."], "caution": "Some of these results are doubtful; see the notes after them.", "values": {"resistivity_300K_microohm_cm": 49, "resistivity_by_axis_300K_microohm_cm": {"a": 68, "c": 32}, "resistivity_rise_300K_percent_per_K": 0.35, "resistivity_77K_microohm_cm": 8.9, "resistivity_of_8nm_wire_along_best_of_three_axes_300K_microohm_cm": 38, "current_weighted_mean_free_path_300K_nm": 3.3, "drude_lifetime_300K_fs": 7.0, "electronic_thermal_conductivity_by_wiedemann_franz_300K_W_per_m_K": 15, "plasma_energy_eV": 3.8, "plasma_energy_by_axis_eV": {"a": 3.2, "c": 4.7}, "root_mean_square_fermi_speed_1e6_m_per_s": 0.38, "states_of_both_spins_at_fermi_level_per_eV_per_atom": 0.65, "electron_phonon_coupling_lambda": 0.63, "transport_electron_phonon_coupling": 0.63, "phonon_energy_below_which_half_of_the_transport_coupling_lies_meV": 12, "phonon_energy_below_which_half_of_the_resistivity_at_77K_lies_meV": 10}, "structure": {"cell": {"a": 6.71, "c": 3.945}, "sites": [["Sc", "3f", 0.4231, 0, 0], ["Pd", "3g", 0.7515, 0, 0.5], ["Ge", "1a", 0, 0, 0], ["Ge", "2d", "1/3", "2/3", 0.5]], "relaxed_in": "r²SCAN", "starting_structure": "a calculated one from the Materials Project"}, "ground_state": {"method": "r²SCAN", "program": "dft", "energy_above_hull_meV_per_atom": 0, "magnetic_order": "none"}, "notes_on_the_results": {"notes": ["The density of states is averaged over much less than 0.1 eV, and a mean over that range differs from it.", "In μΩ cm, the resistivity is 1207 times the transport coupling, λ_tr, over the square of the plasma energy in eV, times 0.97 for how fully 300 K excites the phonons, and times 0.94 for the rest: the current favours the states that scatter least, and the bands change within kT of the Fermi level. The rise with temperature and the value at 77 K are by Ziman's formula, which at 77 K lay 10 to 80% above the full Boltzmann equation in our tests.", "The wire is a square one along c, the best of three directions at right angles, whose walls scatter every electron diffusely. Wires in other directions may differ: in our two tests on cubic metals, they gave up to 7% more in NiAl, and about twice as much in ReO₃.", "The mean free path isn't scaled to the converged plasma energy, and its convergence with the mesh for the Fermi surface wasn't checked. With an eighth of the points on the mesh for the Fermi surface, the resistivity comes out within 1%, and the wire's differs by 2%. The full mesh's density of states is within 3% of the converged one. The phonons' own mesh wasn't refined. At q = (0, 0, 0.5) and q = (0.5, 0, 0.5) in the reciprocal axes of the cell that is given, where a distortion would double the primitive cell, the phonons are merely interpolated, so an instability there could be missed.", "The remaining notes are on the crystal's structure and ground state.", "Learned potentials relaxed some other structures of this formula and put them higher, and DFT didn't calculate them, so one may still be lower."]}, "run_times": {"this_property": ["r²SCAN single point, 2 runs (9 atoms): 7 s (96 k-points) and 21 s (832 k-points) on 4 vCPUs (AMD EPYC).", "r²SCAN relaxation (9 atoms, 360 k-points, 2 steps): 20 s on 4 vCPUs (AMD EPYC).", "r²SCAN DFPT electron–phonon coupling with its ground state, Boltzmann resistivity and Eliashberg equations (9 atoms, 324 k-points, 12-point q-mesh, 6,144-point fine k- and q-mesh): 12 min on 60 vCPUs (Intel Xeon).", "Together these used 12 vCPU-hours."]}}